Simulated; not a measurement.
{"formula": "Hg3Tl6SeS2", "space_group": "C2/m", "property": "electric field gradients and quadrupole couplings", "method": {"name": "r²SCAN+rVV10", "program": "dft", "known_error": "These runs use's own PAW data, which differ from the ground state's."}, "notes": ["The gradients are for atoms at rest. Vzz is the tensor's principal value of largest size. A coupling is the size of eQVzz/h, for the isotope's tabulated quadrupole moment Q (Stone, IAEA, INDC(NDS)-0833, 2021). A site's number counts its element's sites in the structure's order.", "Spin–orbit coupling is left out, which can move the gradients at and beside Hg and Tl. In our tests it moved some heavy elements' by next to nothing, and Bi's in Bi₂Se₃ by over half."], "caution": "Some of these results are doubtful; see the notes after them.", "values": {"sites": {"Hg1": {"Vzz_1e21_V_per_m2": -3.94, "asymmetry": 0.26, "Vzz_axis": "at 15° to its shortest bond (to Tl)", "isotope": "201Hg", "quadrupole_coupling_size_MHz": 36.9, "highest_NQR_line_MHz": 18.7}, "Hg2": {"Vzz_1e21_V_per_m2": -1.87, "asymmetry": 0.74, "Vzz_axis": "at 38° to its shortest bond (to Tl)", "isotope": "201Hg", "quadrupole_coupling_size_MHz": 17.5, "highest_NQR_line_MHz": 9.53}, "Tl1": {"Vzz_1e21_V_per_m2": -4.8, "asymmetry": 0.26}, "Tl2": {"Vzz_1e21_V_per_m2": -5.32, "asymmetry": 0.1}, "Se": {"Vzz_1e21_V_per_m2": -5.12, "asymmetry": 0.38}, "S": {"Vzz_1e21_V_per_m2": -2.11, "asymmetry": 0.07, "isotope": "33S", "quadrupole_coupling_size_MHz": 3.54, "highest_NQR_line_MHz": 1.77}}}, "structure": {"cell": {"a": 7.403, "b": 12.785, "c": 7.897, "beta": 107.92}, "sites": [["Hg", "2a", 0, 0, 0], ["Hg", "4g", 0, 0.3424, 0], ["Tl", "4i", 0.2248, 0, 0.7111], ["Tl", "8j", 0.245, 0.3281, 0.7183], ["Se", "2d", 0, 0.5, 0.5], ["S", "4h", 0, 0.1689, 0.5]], "relaxed_in": "r²SCAN+rVV10", "starting_structure": "a calculated one from the Alexandria database"}, "ground_state": {"method": "r²SCAN+rVV10", "program": "dft", "energy_above_hull_meV_per_atom": 52, "magnetic_order": "none"}, "notes_on_the_results": {"notes": ["At Hg2, a coarser mesh of k-points changes the gradient by 10%.", "At Tl1, Tl2, Se and S, a coarser mesh of k-points may change the gradient by up to a quarter, or by 0.04 × 10²¹ V/m² where it is small.", "We haven't compared a gradient at Hg1, Hg2, Tl1 and Tl2 with measurement, so the known error doesn't cover it."]}, "run_times": {"this_property": ["r²SCAN+rVV10 single point with electric field gradients (12 atoms, 525 k-points): 2.8 min on 4 vCPUs (Intel Xeon).", "r²SCAN+rVV10 single point with electric field gradients on a coarser k-mesh as a check (12 atoms, 256 k-points): 51 s on 4 vCPUs (Intel Xeon).", "Together these used 14 vCPU-minutes."]}}